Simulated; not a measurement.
{"formula": "SrCuTeO5", "space_group": "C2/c", "property": "band gap and magnetic moments under pressure", "method": {"name": "r²SCAN, from cells of slightly less and more volume with the shape and atoms relaxed, at 0 K", "program": "dft", "known_error": "In our tests of r²SCAN on nine mostly stiff crystals without moments, the gap's dE/d ln V was on average 1.0 eV from the measured one and its dE/dP 7 meV per GPa, though a soft crystal's error per GPa can be many times that, and those tests say nothing of a magnet's slopes."}, "notes": ["The slopes leave out spin–orbit coupling, which can change them.", "The remaining notes are on the crystal's structure and ground state.", "r²SCAN can choose the wrong magnetic order, or give one to a crystal that really has none."], "caution": "Some of these results are doubtful; see the notes after them.", "values": {"gap_slope_with_pressure_meV_per_GPa": 36.6, "gap_slope_with_log_volume_eV": -3.58, "least_direct_gap_slope_with_log_volume_eV": -3.31, "log_moment_slope_with_log_volume": -0.12, "hydrostatic_bulk_modulus_GPa": 97.8}, "structure": {"cell": {"a": 6.322, "b": 9.508, "c": 7.354, "beta": 108.95}, "sites": [["Sr", "4e", 0, 0.3339, 0.25], ["Cu", "4e", 0, 0.6801, 0.25], ["Te", "4a", 0, 0, 0], ["O", "4e", 0, 0.0691, 0.25], ["O", "8f", 0.0773, 0.1905, 0.5818], ["O", "8f", 0.1882, 0.4559, 0.9381]], "relaxed_in": "r²SCAN", "starting_structure": "a calculated one from the Alexandria database"}, "ground_state": {"method": "r²SCAN", "program": "dft", "energy_above_hull_meV_per_atom": 55, "band_gap_eV": 0.9, "band_gap_with_spin_orbit_eV": 0.89, "magnetic_order": "antiferromagnetic"}, "notes_on_the_results": {"notes": ["With 2% less and more volume (steps of 0.02 in ln V), and the shape and atoms relaxed, in the same magnetic order, the pressure changes by +2.08 and −1.83 GPa, which is a bulk modulus of 97.8 GPa. Each 1% of volume changes a by 0.61%, b by 0.23% and c by 0.33%, and the angles too.", "The r²SCAN gap changes by +69 meV when squeezed and by −74 meV when stretched, so dE/d ln V is −3.58 eV and dE/dP is 36.6 meV per GPa.", "The least direct gap changes by +64 meV when squeezed and by −68 meV when stretched, so its dE/d ln V is −3.31 eV and its dE/dP is 33.9 meV per GPa.", "The integral of the spin density's size, which is 0.12 μB per atom, changes by +0.22% when squeezed and by −0.24% when stretched, so d ln m/d ln V is −0.12.", "Its elastic constants didn't settle whether the structure is mechanically stable, and these results are for it with its symmetry kept.", "The remaining notes are on the crystal's structure and ground state.", "Without a U, the gap in r²SCAN of a compound with moments on an open d shell can be several times too narrow."]}, "run_times": {"this_property": ["r²SCAN relaxation in a fixed cell, 7 runs (32 atoms, 90 k-points, spin-polarised): from 40 s to 2.0 min (both of those: 5 steps) on 16 vCPUs, summing to 8.7 min.", "r²SCAN single point with band energies, 3 runs (32 atoms, 90 k-points, bands at 38 k-points, spin-polarised): 53 to 62 s each on 16 vCPUs (Intel Xeon), summing to 2.8 min.", "Together these used 3.1 vCPU-hours."]}}